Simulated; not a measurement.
{"formula": "Ag2CrO2(PO4)", "space_group": "C2/m", "property": "band gap and magnetic moments under pressure", "method": {"name": "r²SCAN+U (U = 1 eV on Cr), from cells of slightly less and more volume with the shape and atoms relaxed, at 0 K", "program": "dft", "known_error": "In our tests of r²SCAN on nine mostly stiff crystals without moments, the gap's dE/d ln V was on average 1.0 eV from the measured one and its dE/dP 7 meV per GPa, though a soft crystal's error per GPa can be many times that, and those tests say nothing of a magnet's slopes."}, "notes": ["The remaining notes are on the crystal's structure and ground state.", "r²SCAN+U can choose the wrong magnetic order, or give one to a crystal that really has none."], "caution": "Some of these results are doubtful; see the notes after them.", "values": {"gap_slope_with_pressure_meV_per_GPa": -4.9, "gap_slope_with_log_volume_eV": 0.37, "least_direct_gap_slope_with_log_volume_eV": -0.47, "log_moment_slope_with_log_volume": null, "hydrostatic_bulk_modulus_GPa": 75.3}, "structure": {"cell": {"a": 12.204, "b": 6.321, "c": 6.329, "beta": 91.32}, "sites": [["Ag", "8j", 0.1041, 0.2545, 0.1261], ["Cr", "4i", 0.1185, 0, 0.5791], ["P", "4i", 0.3458, 0, 0.3435], ["O", "4i", 0.0094, 0, 0.3038], ["O", "4i", 0.2123, 0, 0.7586], ["O", "4i", 0.2184, 0, 0.3237], ["O", "4i", 0.3937, 0, 0.1218], ["O", "8j", 0.116, 0.3044, 0.532]], "relaxed_in": "r²SCAN+U (U = 1 eV on Cr)", "starting_structure": "a calculated one from the Open Quantum Materials Database"}, "ground_state": {"method": "r²SCAN+U", "program": "dft", "energy_above_hull_meV_per_atom": 61, "band_gap_eV": 0.47, "magnetic_order": "ferromagnetic", "kind_of_order_is_decided_in_this_method": false}, "notes_on_the_results": {"notes": ["With 2% less and more volume (steps of 0.02 in ln V), and the shape and atoms relaxed, in the same magnetic order, the pressure changes by +1.55 and −1.46 GPa, which is a bulk modulus of 75.3 GPa. Each 1% of volume changes a by 0.50%, b by 0.12% and c by 0.37%, and the angles too.", "The r²SCAN+U gap changes by −7 meV when squeezed and by +7 meV when stretched, so dE/d ln V is 0.37 eV and dE/dP is −4.9 meV per GPa.", "The least direct gap changes by +12 meV when squeezed and by −7 meV when stretched, so its dE/d ln V is −0.47 eV and its dE/dP is 6.2 meV per GPa. The two sides differ, so that slope is rough.", "The integral of the spin density's size, which is 0.16 μB per atom, changes by +0.29% when squeezed and by +0.33% when stretched. Those make no single slope, as where the spin state changes. The squeezed side alone gives a d ln m/d ln V of −0.14 and the stretched side 0.16, and neither counts as a result.", "Its elastic constants didn't settle whether the structure is mechanically stable, and these results are for it with its symmetry kept.", "A slope of under 1 eV in the volume is within the method's error, so even its sign is unsure.", "The remaining notes are on the crystal's structure and ground state.", "The magnetic order is undecided, since the lowest states are too close to rank with confidence.", "The gap depends on the order: in r²SCAN+U and on the same k-points, another state, with opposed spins and no net moment, has a gap that is 0.25 eV wider.", "In our tests on oxides of tetravalent or pentavalent Cr, so narrow a gap in r²SCAN with a U was typically a quarter of HSE06's. So it may be several times too narrow, though the only one that we could set against measurement was too wide."]}, "run_times": {"this_property": ["r²SCAN+U relaxation in a fixed cell, 9 runs (20 atoms, 162 k-points, spin-polarised): from 27 s (1 step) to 81 s (8 steps) on 16 vCPUs (AMD EPYC), summing to 9.5 min.", "r²SCAN+U single point with band energies, 3 runs (20 atoms, 162 k-points, spin-polarised): from 26 s (bands at 61 k-points) to 29 s (bands at 60 k-points) on 16 vCPUs (AMD EPYC), summing to 82 s.", "Together these used 2.9 vCPU-hours."]}}